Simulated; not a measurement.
{"formula": "Th3Pd4", "space_group": "R-3", "property": "Bader charges", "method": {"name": "r²SCAN, with Bader's analysis of the density", "program": "our DFT code", "known_error": "In our tests on over 100 crystals, our DFT code's and VASP's mean charges of an element differed by 0.01 e in the median, and by about 0.3 e at most, in perchlorates, where our DFT code's match a calculation with all the electrons."}, "notes": ["Sites are numbered by element in the order of the structure's list, and are given only where an element's atoms differ by 0.05 e or more.", "A Bader charge is not an oxidation state: in a salt it's usually smaller, and in an alloy it also counts how the atoms share the space.", "Our own script averages the atoms' charges, and gives any maximum of the density on a bond between two like atoms of a non-metal or metalloid to those atoms.", "Electrons between the atoms, as in an electride, count as an atom's unless the density has a maximum there.", "The values leave out spin–orbit coupling."], "values": {"mean_charges_e": {"Th": 1.67, "Pd": -1.25}, "charges_of_unlike_sites_e": {"Pd1": -1.22, "Pd2": -1.12, "Pd3": -1.28}, "mean_basin_volumes_Å3": {"Th": 22.5, "Pd": 23.0}}, "structure": {"cell": {"a": 13.847, "c": 5.756}, "sites": [["Th", "18f", 0.0403, 0.2094, 0.2374], ["Pd", "3a", 0, 0, 0], ["Pd", "3b", 0, 0, 0.5], ["Pd", "18f", 0.0515, 0.4443, 0.3794]], "relaxed_in": "r²SCAN", "starting_structure": "a calculated one from the Materials Project"}, "ground_state": {"method": "r²SCAN", "program": "our DFT code", "energy_above_hull_meV_per_atom": 10, "magnetic_order": "none"}, "run_times": {"this_property": ["Our DFT code, r²SCAN single point with Bader charges (14 atoms, 320 k-points): 21 s on 16 vCPUs (AMD EPYC)."]}}